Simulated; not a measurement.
{"series": "Crystals of M(C9H15N2)2(Me) (C9H15N2 is CC(C)(C)NCc1ccc[n-]1; Me is [CH3-])", "what_changes": "the metal M, or the crystal's form", "about": "These values are gathered from the members' own records, and the series may have further members that aren't given here. A pair of members is compared in the methods that have both. The methods disagree on it if two put it in opposite orders, each by more than any stated margin, and it's otherwise too close to tell if one is within that margin. Signs are counted likewise. A percentage is null where the mean size is within the margin. Agreement between methods doesn't show that they're right.", "quantities": [{"quantity": "the static energy of sublimation, in kJ/mol", "methods_and_checks": ["Plane-wave PAW DFT in VASP 6.6.1, at 520 eV, without spin–orbit coupling. rev-vdW-DF2 relaxed the crystal, with its cell and in its starting symmetry unless a mode at Γ proved clearly unstable, and the free molecule. r²SCAN-D4, r²SCAN+rVV10 and, in all but the dearest crystals, PBE0-D4 are single points on those structures. The compound is taken to stay this crystal and to evaporate whole: melting, other crystal forms, the loss of a ligand and decomposition weren't calculated, so a value doesn't show that it can be sublimed. In a check against measurements, rev-vdW-DF2 met our marks for enthalpies and temperatures, but missed our mark for changes between like compounds. They're mostly halides, carbonyls, cyclopentadienyls and β-diketonates, with no amide or alkoxide. Some vibrations, single points and gases' shapes were redone after its first scores. On 69 measured crystals the enthalpy's mean error was 13% in rev-vdW-DF2, 13% in r²SCAN-D4, 19% in r²SCAN+rVV10 and 11% in PBE0-D4, with biases of +8%, +3%, +17% and +3%. Part of that is the measurements', as two of one compound differ by 13% on average, in the 39 that have several. In rev-vdW-DF2 the change between 92 like pairs was off by 14 kJ/mol (81% of its mean size), with the right sign in 40 of the 53 changes of 10 kJ/mol or more. On 29, the kelvins at which a measured pressure is reached were off by 8%, 12%, 8% and 12%, in that order of methods, and the pressures by a mean 1.0, 1.6, 1.0 and 1.7 powers of ten. For the 16 metal-organics, hypothetical packings included, log10 of the calculated pressure over the measured one averaged +1.2, +1.9, +0.1 and +2.4, and 9 M(acac)3's entropies of sublimation were 12 to 20% too high, which r²SCAN+rVV10's high enthalpies offset. Hypothetical packings were off by 24% in 25 enthalpies and 15% in 6 temperatures, in rev-vdW-DF2. The worst temperature, ZrBr4's, was off by -44%."], "members": [{"member": "Al(C9H15N2)2(Me) in P2_1/c, COD 7016219", "rev-vdW-DF2": 135.7, "r²SCAN-D4": 124.6, "r²SCAN+rVV10": 140.5, "PBE0-D4": 119.9}, {"member": "Ga(C9H15N2)2(Me) in P2_1/c, hypothetical, packed as its analogue in COD 7016219", "rev-vdW-DF2": 135.2, "r²SCAN-D4": 126.9, "r²SCAN+rVV10": 141.6, "PBE0-D4": 123.5}], "agreement": {"margin": 2.0, "all methods": {"on_each_member's_sign": {"agree": 2, "disagree": 0}, "on_each_pair's_order": {"agree": 0, "disagree": 0, "too_close_to_tell": 1}}, "r²SCAN-D4 against rev-vdW-DF2": {"on_each_member's_sign": {"agree": 2, "disagree": 0}, "on_each_pair's_order": {"agree": 0, "disagree": 0, "too_close_to_tell": 1}, "mean_difference": -9.7, "mean_absolute_difference_as_percent_of_the_mean_size": 7.2, "mean_absolute_difference_in_changes_between_members_as_percent_of_their_mean_size": null}, "r²SCAN+rVV10 against rev-vdW-DF2": {"on_each_member's_sign": {"agree": 2, "disagree": 0}, "on_each_pair's_order": {"agree": 0, "disagree": 0, "too_close_to_tell": 1}, "mean_difference": 5.6, "mean_absolute_difference_as_percent_of_the_mean_size": 4.1, "mean_absolute_difference_in_changes_between_members_as_percent_of_their_mean_size": null}, "PBE0-D4 against rev-vdW-DF2": {"on_each_member's_sign": {"agree": 2, "disagree": 0}, "on_each_pair's_order": {"agree": 0, "disagree": 0, "too_close_to_tell": 1}, "mean_difference": -13.7, "mean_absolute_difference_as_percent_of_the_mean_size": 10.2, "mean_absolute_difference_in_changes_between_members_as_percent_of_their_mean_size": null}}}]}